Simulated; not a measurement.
{"material": "amorphous Si₀.₆Al₀.₄N₁.₂ on Ga₂AsSb", "family": "amorphous insulators on silicon, germanium and other cubic channels", "design": {"channel": "Ga2AsSb", "host": "Si", "guest": "Al", "share": 0.4, "nitrogen": 1}, "what": "one periodic stack of amorphous Si₀.₆Al₀.₄N₁.₂ and Ga₂AsSb(001), with two interfaces", "formula": "Al36Ga48As20N116Sb20Si54", "method": "A stack is periodic, with two abrupt interfaces on Ga₂AsSb(001), and has no native oxide, interlayer, hydrogen or fixed charge. Both of the channel's faces end in Ga. The insulator has just enough extra anions to take the electrons of the faces' cut bonds. The channel is an unstrained, ordered cell of eight atoms, and not a random alloy. The insulator was melted and quenched between the faces by the learned potential PET-MAD, with every mass set to 25 u, under restraints that keep the channel whole, its back bonds free of anions, the anions apart and the film unpolarised. Then r²SCAN relaxed it for up to about eight steps at one k-point, with the channel's inner planes held, and lined up the two sides by the potentials at their atoms. The insulator's edges are medians over 6 cells of the glass alone, which PET-MAD quenched and r²SCAN relaxed. They are from PBE0 with 1/ε∞ of exact exchange, in one snapshot of PET-MAD's zero-point and 300 K vibrations. The channel's edges are HSE06's at r²SCAN's lattice, with the valence edge raised as spin–orbit coupling raises r²SCAN's. The code is our DFT code, but for the channel's lattice and spin–orbit shift and the glass's ε∞, which are VASP's.", "check_against_measurements": {"summary": "This method failed its check, against internal photoemission from one group on 12 channels and photoemission from seven groups on silicon. Between channels, a change in the insulator's conduction edge over the channel's valence edge was 0.68 eV off (root mean square), where 0.5 was allowed and predicting no change gives 0.70. A change of insulator was 0.69 eV off for electrons, against 0.64, and 0.87 for holes, against 0.92. Without silica, both were about twice as far off as predicting no change. Against internal photoemission, the conduction edges of insulators other than silica lay 0.5 eV too low on silicon, on average, and 0.5 eV too high on germanium. Barriers for holes were 0.7 eV too high on average, and Al₂O₃'s and HfO₂'s on silicon 0.9 to 2.3 eV too high. Nine of the alloy channels weren't compared, SiGe among them. The channel's gap, which the barrier for electrons subtracts, is unchecked, as are the density, the permittivity and the bonds.", "properties": {}}, "caveats": ["The potential feels no long-range field, and it sets where the ions near the interface end up, and so the interface's dipole. Melting eight pairs again in r²SCAN moved their mean barriers by up to 0.7 eV, and the standard errors leave that out.", "A stack has a gap if r²SCAN gives it over 0.3 eV at its one k-point. The others are averaged in, and the mean is unsound if they are the majority.", "By our own rule, a cell is partly crystallised if its cations' strongest Bragg peak is over half a perfect crystal's. Glassy ones have 0.15 to 0.4 of it, and some lie between.", "The hybrid's gaps of these glasses can miss those of real films by about 2 eV either way. Silica's is 9.9 eV against a measured 8.9 (Afanas'ev and Stesmans, 2000)."], "this_stack": {"electron_barrier_ev": 2.064, "hole_barrier_ev": 1.859, "r2scan_gap_at_one_k_point_ev": 0.048}, "mean_of_all_stacks": {"electron_barrier_ev": 2.107, "hole_barrier_ev": 1.814, "percent_with_a_gap": 70.0}, "partly_crystallised": false, "strongest_bragg_peak_of_the_cations": 0.136, "mean_atom_of_the_channel_faces": {"bonds_to_insulator_anions": 1.438, "bonds_to_insulator_cations": 0.062, "bonds_along_the_face": 0.125, "share_with_under_four_bonds": 0.438}, "largest_force_left_ev_angstrom": 0.035, "quench_ps": 13.8, "structure_from_learned_potential": {"lattice_angstrom": [[11.814, 0.0, 0.0], [0.0, 11.814, 0.0], [0.0, 0.0, 34.22]], "sites_fractional": [["Ga", 0.9951, 0.0146, 0.4309], ["Ga", 0.2522, 0.2705, 0.4202], ["Ga", 0.0008, 0.4719, 0.4356], ["Ga", 0.2391, 0.7994, 0.4476], ["Ga", 0.4718, 0.9683, 0.4432], ["Ga", 0.7936, 0.3105, 0.4312], ["Ga", 0.4947, 0.4897, 0.4285], ["Ga", 0.7724, 0.8151, 0.4302], ["As", 0.1141, 0.374, 0.3836], ["Sb", 0.3844, 0.1192, 0.3919], ["As", 0.1324, 0.8921, 0.3912], ["Sb", 0.3581, 0.637, 0.3964], ["As", 0.6327, 0.3836, 0.3893], ["Sb", 0.866, 0.1395, 0.3877], ["As", 0.6146, 0.8844, 0.3898], ["Sb", 0.8757, 0.6299, 0.3949], ["Ga", 0.0058, 0.2464, 0.3424], ["Ga", 0.247, 0.0046, 0.3459], ["Ga", 0.0118, 0.7518, 0.3493], ["Ga", 0.2434, 0.5071, 0.3461], ["Ga", 0.5139, 0.2491, 0.3466], ["Ga", 0.7341, 0.0026, 0.3457], ["Ga", 0.5052, 0.7458, 0.3483], ["Ga", 0.7497, 0.5119, 0.3459], ["As", 0.125, 0.125, 0.3021], ["Sb", 0.375, 0.375, 0.3021], ["As", 0.125, 0.625, 0.3021], ["Sb", 0.375, 0.875, 0.3021], ["As", 0.625, 0.125, 0.3021], ["Sb", 0.875, 0.375, 0.3021], ["As", 0.625, 0.625, 0.3021], ["Sb", 0.875, 0.875, 0.3021], ["Ga", 0.0087, 0.0, 0.2589], ["Ga", 0.2413, 0.25, 0.2589], ["Ga", 0.0087, 0.5, 0.2589], ["Ga", 0.2413, 0.75, 0.2589], ["Ga", 0.5087, 0.0, 0.2589], ["Ga", 0.7413, 0.25, 0.2589], ["Ga", 0.5087, 0.5, 0.2589], ["Ga", 0.7413, 0.75, 0.2589], ["As", 0.125, 0.375, 0.2158], ["Sb", 0.375, 0.125, 0.2158], ["As", 0.125, 0.875, 0.2158], ["Sb", 0.375, 0.625, 0.2158], ["As", 0.625, 0.375, 0.2158], ["Sb", 0.875, 0.125, 0.2158], ["As", 0.625, 0.875, 0.2158], ["Sb", 0.875, 0.625, 0.2158], ["Ga", 0.0087, 0.25, 0.1726], ["Ga", 0.2413, 0.0, 0.1726], ["Ga", 0.0087, 0.75, 0.1726], ["Ga", 0.2413, 0.5, 0.1726], ["Ga", 0.5087, 0.25, 0.1726], ["Ga", 0.7413, 0.0, 0.1726], ["Ga", 0.5087, 0.75, 0.1726], ["Ga", 0.7413, 0.5, 0.1726], ["As", 0.125, 0.125, 0.1295], ["Sb", 0.375, 0.375, 0.1295], ["As", 0.125, 0.625, 0.1295], ["Sb", 0.375, 0.875, 0.1295], ["As", 0.625, 0.125, 0.1295], ["Sb", 0.875, 0.375, 0.1295], ["As", 0.625, 0.625, 0.1295], ["Sb", 0.875, 0.875, 0.1295], ["Ga", 0.0065, 0.0011, 0.0851], ["Ga", 0.231, 0.2586, 0.0853], ["Ga", 0.0119, 0.5008, 0.0832], ["Ga", 0.237, 0.7495, 0.0889], ["Ga", 0.5076, 0.0067, 0.0896], ["Ga", 0.7518, 0.2377, 0.0851], ["Ga", 0.5146, 0.4987, 0.0865], ["Ga", 0.7392, 0.7492, 0.0853], ["As", 0.1395, 0.3906, 0.0389], ["Sb", 0.3699, 0.1261, 0.0476], ["As", 0.1224, 0.8657, 0.0446], ["Sb", 0.3991, 0.6532, 0.051], ["As", 0.6316, 0.3678, 0.0434], ["Sb", 0.897, 0.1334, 0.0363], ["As", 0.6177, 0.883, 0.0479], ["Sb", 0.876, 0.6273, 0.0368], ["Ga", 0.0242, 0.2901, 0.9849], ["Ga", 0.2765, 0.9569, 0.0084], ["Ga", 0.0566, 0.7072, 0.999], ["Ga", 0.282, 0.5541, 0.0001], ["Ga", 0.487, 0.2647, 0.0053], ["Ga", 0.7464, 0.9931, 0.009], ["Ga", 0.4497, 0.8316, 0.0053], ["Ga", 0.7971, 0.4402, 0.006], ["Si", 0.9561, 0.5843, 0.6537], ["N", 0.0057, 0.1559, 0.633], ["Si", 0.9497, 0.0887, 0.7789], ["N", 0.3074, 0.0368, 0.8204], ["N", 0.4956, 0.7283, 0.8381], ["N", 0.1177, 0.9357, 0.8676], ["Si", 0.4828, 0.3169, 0.8537], ["Al", 0.3927, 0.0245, 0.775], ["N", 0.8592, 0.223, 0.5343], ["N", 0.3698, 0.8663, 0.4681], ["N", 0.9274, 0.3118, 0.8301], ["N", 0.8595, 0.2697, 0.6916], ["Al", 0.5609, 0.7302, 0.5676], ["N", 0.7438, 0.9922, 0.5369], ["Si", 0.5825, 0.4819, 0.5819], ["Si", 0.349, 0.0996, 0.6326], ["Si", 0.7847, 0.8922, 0.9234], ["N", 0.7548, 0.7039, 0.8631], ["N", 0.2679, 0.2824, 0.75], ["N", 0.0864, 0.1676, 0.7062], ["N", 0.4847, 0.0379, 0.9387], ["N", 0.065, 0.6449, 0.6854], ["Si", 0.5896, 0.502, 0.5116], ["N", 0.5484, 0.0283, 0.4883], ["N", 0.8707, 0.0368, 0.6787], ["Al", 0.4747, 0.1609, 0.6954], ["Al", 0.6598, 0.1717, 0.7484], ["Si", 0.1656, 0.1738, 0.7484], ["N", 0.4849, 0.7316, 0.6175], ["Si", 0.3756, 0.6461, 0.6308], ["N", 0.9681, 0.8141, 0.8368], ["Si", 0.3433, 0.5143, 0.8701], ["Si", 0.0701, 0.2823, 0.8203], ["N", 0.5371, 0.8348, 0.5309], ["N", 0.8224, 0.1795, 0.7733], ["N", 0.4647, 0.4357, 0.885], ["Si", 0.5448, 0.3907, 0.7194], ["Si", 0.1928, 0.9071, 0.738], ["N", 0.926, 0.0619, 0.8274], ["Si", 0.6329, 0.9259, 0.5099], ["N", 0.9589, 0.0836, 0.4794], ["Al", 0.4754, 0.6149, 0.8018], ["N", 0.4707, 0.3788, 0.5962], ["N", 0.257, 0.1184, 0.5946], ["Al", 0.5996, 0.0732, 0.6115], ["Si", 0.0484, 0.7801, 0.7024], ["N", 0.8269, 0.5621, 0.6798], ["N", 0.3292, 0.9509, 0.6285], ["Al", 0.2063, 0.6013, 0.9218], ["Si", 0.3991, 0.8562, 0.5177], ["N", 0.92, 0.9473, 0.6005], ["Al", 0.1812, 0.0585, 0.6849], ["N", 0.6674, 0.3513, 0.6523], ["N", 0.6143, 0.3532, 0.8337], ["Si", 0.8704, 0.6952, 0.8335], ["Al", 0.8365, 0.5244, 0.4966], ["N", 0.4694, 0.834, 0.6885], ["N", 0.954, 0.9659, 0.7544], ["Si", 0.9748, 0.9531, 0.8587], ["N", 0.3206, 0.5513, 0.6003], ["Al", 0.9605, 0.8231, 0.7816], ["Si", 0.5823, 0.9348, 0.9359], ["N", 0.1491, 0.2416, 0.8575], ["Si", 0.7573, 0.6726, 0.6109], ["N", 0.3831, 0.2683, 0.8236], ["N", 0.671, 0.5478, 0.6149], ["Al", 0.6326, 0.7991, 0.8504], ["N", 0.7598, 0.139, 0.6201], ["N", 0.8762, 0.392, 0.4688], ["N", 0.0948, 0.4183, 0.8028], ["Al", 0.82, 0.8799, 0.5665], ["N", 0.4819, 0.8193, 0.9498], ["N", 0.6945, 0.912, 0.8155], ["Si", 0.0574, 0.6231, 0.5028], ["Al", 0.6937, 0.0081, 0.6799], ["N", 0.058, 0.2949, 0.5181], ["N", 0.8802, 0.3573, 0.9707], ["N", 0.3177, 0.1535, 0.9023], ["N", 0.7091, 0.9723, 0.9586], ["Si", 0.9803, 0.5518, 0.889], ["Si", 0.9505, 0.4496, 0.8088], ["N", 0.9053, 0.4754, 0.5425], ["N", 0.3478, 0.6475, 0.8945], ["N", 0.7304, 0.3671, 0.9034], ["N", 0.9444, 0.8793, 0.53], ["N", 0.2214, 0.5953, 0.7492], ["Si", 0.8924, 0.0608, 0.6278], ["N", 0.4342, 0.2328, 0.519], ["N", 0.4773, 0.1531, 0.7546], ["N", 0.1594, 0.887, 0.5677], ["N", 0.5188, 0.5828, 0.5504], ["Si", 0.4725, 0.0931, 0.5259], ["N", 0.3067, 0.8248, 0.7482], ["N", 0.6206, 0.6103, 0.9207], ["N", 0.9005, 0.6555, 0.6135], ["N", 0.2949, 0.6787, 0.6694], ["N", 0.9993, 0.412, 0.9033], ["Al", 0.7442, 0.0002, 0.8582], ["Si", 0.3673, 0.7518, 0.8585], ["N", 0.7243, 0.9463, 0.7295], ["N", 0.4037, 0.5392, 0.9648], ["N", 0.4385, 0.278, 0.9556], ["Al", 0.1044, 0.7693, 0.8598], ["N", 0.8692, 0.9627, 0.892], ["Si", 0.1765, 0.7626, 0.5404], ["N", 0.7061, 0.6958, 0.7318], ["N", 0.5388, 0.2195, 0.8856], ["Al", 0.4753, 0.6568, 0.9353], ["N", 0.6205, 0.9434, 0.6378], ["N", 0.0989, 0.5123, 0.4768], ["Si", 0.2479, 0.9334, 0.8468], ["N", 0.2117, 0.3391, 0.6056], ["Si", 0.2245, 0.7255, 0.773], ["Al", 0.8543, 0.9686, 0.4938], ["Al", 0.517, 0.3074, 0.641], ["N", 0.1274, 0.2338, 0.9467], ["N", 0.474, 0.3969, 0.7645], ["N", 0.0293, 0.4862, 0.6264], ["N", 0.1677, 0.6324, 0.9734], ["Si", 0.7578, 0.6639, 0.9131], ["Si", 0.3239, 0.4102, 0.5848], ["Si", 0.609, 0.4062, 0.7876], ["Si", 0.993, 0.1617, 0.5189], ["Al", 0.8284, 0.325, 0.7432], ["N", 0.8565, 0.5571, 0.9181], ["N", 0.6338, 0.3989, 0.5447], ["N", 0.7013, 0.7424, 0.6528], ["Si", 0.7849, 0.7068, 0.6916], ["N", 0.0999, 0.6401, 0.5509], ["Si", 0.4483, 0.8084, 0.7368], ["Al", 0.3565, 0.5923, 0.5469], ["N", 0.3209, 0.7421, 0.5375], ["N", 0.215, 0.449, 0.6806], ["N", 0.5937, 0.5153, 0.6991], ["N", 0.243, 0.0012, 0.957], ["N", 0.6511, 0.9041, 0.8928], ["Si", 0.6729, 0.2656, 0.874], ["Al", 0.3206, 0.8398, 0.6667], ["N", 0.3052, 0.1537, 0.677], ["N", 0.8643, 0.7071, 0.7849], ["Si", 0.4529, 0.1684, 0.9218], ["Al", 0.9787, 0.8043, 0.4839], ["Al", 0.387, 0.4126, 0.935], ["Al", 0.121, 0.1892, 0.5931], ["Al", 0.2824, 0.1698, 0.8491], ["N", 0.2497, 0.4475, 0.9044], ["N", 0.3417, 0.5313, 0.8207], ["N", 0.1293, 0.7584, 0.489], ["N", 0.237, 0.0421, 0.7431], ["N", 0.6937, 0.5805, 0.4932], ["Al", 0.7546, 0.7127, 0.5113], ["N", 0.4862, 0.1519, 0.6367], ["Si", 0.2176, 0.1284, 0.9372], ["Al", 0.7872, 0.5917, 0.7659], ["Al", 0.7464, 0.1408, 0.5565], ["Si", 0.8673, 0.9392, 0.7164], ["Al", 0.2281, 0.4796, 0.7869], ["Si", 0.2028, 0.5894, 0.6978], ["N", 0.5074, 0.9145, 0.7644], ["N", 0.6295, 0.5488, 0.7833], ["Si", 0.6492, 0.9127, 0.7701], ["N", 0.9031, 0.8018, 0.7011], ["N", 0.3381, 0.8771, 0.8806], ["N", 0.7268, 0.7442, 0.5678], ["Si", 0.7408, 0.2329, 0.6638], ["Si", 0.5923, 0.614, 0.7366], ["N", 0.4525, 0.3218, 0.6899], ["N", 0.0562, 0.0923, 0.5557], ["N", 0.0658, 0.1793, 0.7831], ["Si", 0.8503, 0.1921, 0.8265], ["N", 0.9087, 0.8875, 0.4463], ["Si", 0.1552, 0.4346, 0.6358], ["N", 0.8079, 0.7665, 0.9428], ["Si", 0.0259, 0.9538, 0.5637], ["Si", 0.3843, 0.3518, 0.4975], ["N", 0.6463, 0.1507, 0.6944], ["N", 0.2394, 0.7663, 0.8242], ["Si", 0.5668, 0.8152, 0.6511], ["Al", 0.5376, 0.2819, 0.5546], ["N", 0.5831, 0.1348, 0.5619], ["Al", 0.983, 0.5629, 0.5784], ["N", 0.6652, 0.3316, 0.7465], ["N", 0.9135, 0.6637, 0.4942], ["Si", 0.8629, 0.4116, 0.9231], ["Si", 0.3999, 0.2729, 0.7739], ["Si", 0.9217, 0.3482, 0.5217], ["Al", 0.1329, 0.3331, 0.9007], ["Al", 0.3654, 0.9377, 0.9283], ["N", 0.0992, 0.7968, 0.7546], ["N", 0.1507, 0.8932, 0.6889], ["N", 0.7257, 0.8431, 0.4837], ["N", 0.0867, 0.6496, 0.8925], ["N", 0.7434, 0.1576, 0.8558], ["N", 0.3086, 0.4349, 0.5343], ["N", 0.9325, 0.562, 0.841], ["Al", 0.6195, 0.4788, 0.8948], ["Si", 0.9663, 0.1781, 0.6809], ["N", 0.2754, 0.3334, 0.467], ["Si", 0.6973, 0.4931, 0.6617], ["N", 0.4896, 0.4448, 0.4808], ["Al", 0.2935, 0.3121, 0.6959], ["Al", 0.1682, 0.3916, 0.5003], ["N", 0.472, 0.6738, 0.7514], ["N", 0.372, 0.9876, 0.5418], ["Si", 0.2742, 0.9792, 0.5802], ["N", 0.8662, 0.4562, 0.7684]]}, "structure_after_r2scan": {"lattice_angstrom": [[11.814, 0.0, 0.0], [0.0, 11.814, 0.0], [0.0, 0.0, 34.22]], "sites_fractional": [["Ga", 0.9905, 0.0059, 0.4293], ["Ga", 0.2501, 0.2664, 0.4172], ["Ga", 0.995, 0.4635, 0.4337], ["Ga", 0.2366, 0.7886, 0.4456], ["Ga", 0.4682, 0.9602, 0.4415], ["Ga", 0.786, 0.3035, 0.4294], ["Ga", 0.4896, 0.4825, 0.4269], ["Ga", 0.7693, 0.8057, 0.4278], ["As", 0.1098, 0.3699, 0.382], ["Sb", 0.3841, 0.1149, 0.3912], ["As", 0.1313, 0.8884, 0.3905], ["Sb", 0.3541, 0.6313, 0.3959], ["As", 0.6301, 0.3818, 0.3874], ["Sb", 0.8633, 0.1341, 0.3869], ["As", 0.6112, 0.8796, 0.3889], ["Sb", 0.874, 0.6248, 0.3939], ["Ga", 0.0018, 0.2421, 0.3415], ["Ga", 0.2449, 0.0026, 0.3453], ["Ga", 0.0108, 0.7504, 0.3491], ["Ga", 0.2402, 0.5037, 0.3456], ["Ga", 0.5118, 0.2469, 0.346], ["Ga", 0.7305, 0.9989, 0.3453], ["Ga", 0.5019, 0.7424, 0.3478], ["Ga", 0.7483, 0.5104, 0.345], ["As", 0.125, 0.125, 0.3021], ["Sb", 0.375, 0.375, 0.3021], ["As", 0.125, 0.625, 0.3021], ["Sb", 0.375, 0.875, 0.3021], ["As", 0.625, 0.125, 0.3021], ["Sb", 0.875, 0.375, 0.3021], ["As", 0.625, 0.625, 0.3021], ["Sb", 0.875, 0.875, 0.3021], ["Ga", 0.0087, 0.0, 0.2589], ["Ga", 0.2413, 0.25, 0.2589], ["Ga", 0.0087, 0.5, 0.2589], ["Ga", 0.2413, 0.75, 0.2589], ["Ga", 0.5087, 0.0, 0.2589], ["Ga", 0.7413, 0.25, 0.2589], ["Ga", 0.5087, 0.5, 0.2589], ["Ga", 0.7413, 0.75, 0.2589], ["As", 0.125, 0.375, 0.2158], ["Sb", 0.375, 0.125, 0.2158], ["As", 0.125, 0.875, 0.2158], ["Sb", 0.375, 0.625, 0.2158], ["As", 0.625, 0.375, 0.2158], ["Sb", 0.875, 0.125, 0.2158], ["As", 0.625, 0.875, 0.2158], ["Sb", 0.875, 0.625, 0.2158], ["Ga", 0.0087, 0.25, 0.1726], ["Ga", 0.2413, 0.0, 0.1726], ["Ga", 0.0087, 0.75, 0.1726], ["Ga", 0.2413, 0.5, 0.1726], ["Ga", 0.5087, 0.25, 0.1726], ["Ga", 0.7413, 0.0, 0.1726], ["Ga", 0.5087, 0.75, 0.1726], ["Ga", 0.7413, 0.5, 0.1726], ["As", 0.125, 0.125, 0.1295], ["Sb", 0.375, 0.375, 0.1295], ["As", 0.125, 0.625, 0.1295], ["Sb", 0.375, 0.875, 0.1295], ["As", 0.625, 0.125, 0.1295], ["Sb", 0.875, 0.375, 0.1295], ["As", 0.625, 0.625, 0.1295], ["Sb", 0.875, 0.875, 0.1295], ["Ga", 0.0072, 0.9994, 0.0846], ["Ga", 0.2333, 0.2573, 0.085], ["Ga", 0.0135, 0.4991, 0.0825], ["Ga", 0.2408, 0.7456, 0.0885], ["Ga", 0.5079, 0.0058, 0.0891], ["Ga", 0.7509, 0.2373, 0.0841], ["Ga", 0.5165, 0.4971, 0.0867], ["Ga", 0.7419, 0.7464, 0.0851], ["As", 0.1378, 0.3845, 0.0368], ["Sb", 0.367, 0.1211, 0.0462], ["As", 0.1237, 0.8615, 0.0443], ["Sb", 0.3971, 0.6438, 0.0483], ["As", 0.6292, 0.3665, 0.0419], ["Sb", 0.8939, 0.1264, 0.0343], ["As", 0.6138, 0.8752, 0.0476], ["Sb", 0.8771, 0.6229, 0.0352], ["Ga", 0.0172, 0.2763, 0.9837], ["Ga", 0.277, 0.9507, 0.0073], ["Ga", 0.0624, 0.7009, 0.9996], ["Ga", 0.2763, 0.5372, 0.9989], ["Ga", 0.4842, 0.2597, 0.0041], ["Ga", 0.7422, 0.9829, 0.0077], ["Ga", 0.4463, 0.8228, 0.0043], ["Ga", 0.7966, 0.4351, 0.0046], ["Si", 0.9506, 0.5715, 0.6513], ["N", 0.9986, 0.1449, 0.6308], ["Si", 0.9429, 0.074, 0.7766], ["N", 0.2999, 0.0229, 0.8183], ["N", 0.4899, 0.7152, 0.836], ["N", 0.112, 0.922, 0.8652], ["Si", 0.4769, 0.3011, 0.8514], ["Al", 0.3865, 0.0111, 0.7732], ["N", 0.854, 0.2136, 0.532], ["N", 0.3657, 0.8584, 0.4658], ["N", 0.9211, 0.2972, 0.8277], ["N", 0.8543, 0.2563, 0.6896], ["Al", 0.5568, 0.7193, 0.5653], ["N", 0.7394, 0.9816, 0.5353], ["Si", 0.5764, 0.4704, 0.5797], ["Si", 0.3434, 0.0858, 0.6307], ["Si", 0.7764, 0.88, 0.9202], ["N", 0.7493, 0.6912, 0.8605], ["N", 0.2619, 0.2678, 0.7479], ["N", 0.0804, 0.1516, 0.7043], ["N", 0.4801, 0.0234, 0.9365], ["N", 0.0606, 0.6312, 0.6826], ["Si", 0.5861, 0.4921, 0.5093], ["N", 0.5459, 0.0197, 0.4863], ["N", 0.8649, 0.0228, 0.6763], ["Al", 0.4693, 0.1465, 0.693], ["Al", 0.6503, 0.1589, 0.7465], ["Si", 0.1596, 0.1592, 0.7468], ["N", 0.481, 0.7192, 0.615], ["Si", 0.3712, 0.6337, 0.6284], ["N", 0.9627, 0.8004, 0.8344], ["Si", 0.3387, 0.5, 0.8682], ["Si", 0.064, 0.2673, 0.8183], ["N", 0.5332, 0.823, 0.5281], ["N", 0.8151, 0.1642, 0.7712], ["N", 0.4593, 0.4199, 0.8828], ["Si", 0.5386, 0.3767, 0.717], ["Si", 0.1887, 0.8915, 0.7362], ["N", 0.9195, 0.0465, 0.825], ["Si", 0.6288, 0.9165, 0.5082], ["N", 0.9511, 0.0738, 0.4775], ["Al", 0.4705, 0.6008, 0.7999], ["N", 0.4654, 0.3666, 0.5936], ["N", 0.2535, 0.1061, 0.5921], ["Al", 0.5942, 0.0609, 0.6096], ["Si", 0.0437, 0.7655, 0.7003], ["N", 0.8211, 0.5479, 0.6764], ["N", 0.3246, 0.9365, 0.6259], ["Al", 0.1999, 0.5882, 0.9199], ["Si", 0.395, 0.8458, 0.5153], ["N", 0.9161, 0.937, 0.5979], ["Al", 0.1779, 0.0435, 0.6844], ["N", 0.6622, 0.3375, 0.6494], ["N", 0.6078, 0.3306, 0.8299], ["Si", 0.8658, 0.682, 0.8311], ["Al", 0.8316, 0.5163, 0.4943], ["N", 0.4626, 0.8206, 0.6862], ["N", 0.9478, 0.9511, 0.752], ["Si", 0.9698, 0.9394, 0.8565], ["N", 0.3184, 0.5401, 0.5971], ["Al", 0.9552, 0.8089, 0.7792], ["Si", 0.575, 0.9184, 0.9342], ["N", 0.1424, 0.2274, 0.8558], ["Si", 0.7521, 0.6604, 0.6087], ["N", 0.3759, 0.2539, 0.8213], ["N", 0.6656, 0.5351, 0.6124], ["Al", 0.626, 0.7866, 0.8479], ["N", 0.7544, 0.1272, 0.6175], ["N", 0.8698, 0.3844, 0.4664], ["N", 0.0885, 0.4027, 0.8], ["Al", 0.8162, 0.8687, 0.5645], ["N", 0.4758, 0.8052, 0.948], ["N", 0.6895, 0.8979, 0.8129], ["Si", 0.0516, 0.6133, 0.5005], ["Al", 0.6893, 0.9938, 0.6782], ["N", 0.0515, 0.2852, 0.5132], ["N", 0.8756, 0.3484, 0.969], ["N", 0.3126, 0.1443, 0.9009], ["N", 0.7035, 0.9499, 0.9576], ["Si", 0.9743, 0.5376, 0.8866], ["Si", 0.9445, 0.4348, 0.8066], ["N", 0.9015, 0.4659, 0.5395], ["N", 0.3424, 0.633, 0.8925], ["N", 0.7239, 0.3511, 0.9016], ["N", 0.9399, 0.8698, 0.5275], ["N", 0.2169, 0.58, 0.7469], ["Si", 0.8865, 0.0491, 0.6256], ["N", 0.4298, 0.2224, 0.5164], ["N", 0.4722, 0.1398, 0.7521], ["N", 0.1551, 0.877, 0.5644], ["N", 0.515, 0.5721, 0.5478], ["Si", 0.4687, 0.0832, 0.524], ["N", 0.3017, 0.8091, 0.7464], ["N", 0.6133, 0.5963, 0.9197], ["N", 0.8953, 0.643, 0.6111], ["N", 0.289, 0.6648, 0.6667], ["N", 0.9932, 0.3985, 0.9011], ["Al", 0.7396, 0.9856, 0.8552], ["Si", 0.3617, 0.7378, 0.8569], ["N", 0.7194, 0.9277, 0.7266], ["N", 0.3971, 0.5231, 0.9624], ["N", 0.4373, 0.2648, 0.9537], ["Al", 0.0993, 0.7559, 0.8579], ["N", 0.8641, 0.9476, 0.8896], ["Si", 0.1722, 0.7516, 0.538], ["N", 0.7019, 0.6778, 0.7295], ["N", 0.533, 0.2039, 0.8832], ["Al", 0.4669, 0.644, 0.9338], ["N", 0.6166, 0.9309, 0.6356], ["N", 0.0951, 0.5043, 0.4738], ["Si", 0.2428, 0.9192, 0.8452], ["N", 0.2039, 0.3265, 0.6024], ["Si", 0.2197, 0.7101, 0.7711], ["Al", 0.8486, 0.9577, 0.4919], ["Al", 0.5114, 0.2938, 0.6385], ["N", 0.1233, 0.2228, 0.9453], ["N", 0.4675, 0.3821, 0.762], ["N", 0.0235, 0.4738, 0.6237], ["N", 0.1675, 0.6236, 0.9716], ["Si", 0.7485, 0.6468, 0.9099], ["Si", 0.3177, 0.3993, 0.5827], ["Si", 0.6021, 0.3905, 0.7852], ["Si", 0.9878, 0.1524, 0.5167], ["Al", 0.8218, 0.3108, 0.7411], ["N", 0.8485, 0.5425, 0.9147], ["N", 0.6287, 0.3883, 0.5422], ["N", 0.6955, 0.7291, 0.6506], ["Si", 0.7795, 0.692, 0.6894], ["N", 0.0944, 0.6296, 0.5485], ["Si", 0.443, 0.7946, 0.7348], ["Al", 0.3531, 0.5812, 0.5444], ["N", 0.3165, 0.7304, 0.5342], ["N", 0.2096, 0.4337, 0.6779], ["N", 0.5862, 0.5012, 0.6963], ["N", 0.2383, 0.9898, 0.9553], ["N", 0.6454, 0.8906, 0.8907], ["Si", 0.6666, 0.2503, 0.8713], ["Al", 0.3128, 0.8263, 0.6645], ["N", 0.2991, 0.14, 0.6748], ["N", 0.8586, 0.6932, 0.7825], ["Si", 0.4487, 0.1544, 0.9201], ["Al", 0.9751, 0.7954, 0.4817], ["Al", 0.378, 0.3956, 0.9328], ["Al", 0.1165, 0.1748, 0.592], ["Al", 0.2764, 0.1559, 0.8475], ["N", 0.2437, 0.4343, 0.9022], ["N", 0.3364, 0.5173, 0.8187], ["N", 0.1249, 0.748, 0.4866], ["N", 0.2315, 0.0272, 0.741], ["N", 0.6887, 0.5723, 0.4904], ["Al", 0.7504, 0.7041, 0.5089], ["N", 0.4804, 0.1387, 0.6345], ["Si", 0.2136, 0.1173, 0.936], ["Al", 0.7794, 0.5771, 0.7648], ["Al", 0.743, 0.1302, 0.5554], ["Si", 0.8622, 0.9235, 0.7139], ["Al", 0.223, 0.4645, 0.7848], ["Si", 0.1976, 0.5746, 0.6954], ["N", 0.502, 0.9027, 0.7616], ["N", 0.6233, 0.5333, 0.7811], ["Si", 0.6435, 0.8995, 0.7677], ["N", 0.8986, 0.7873, 0.6982], ["N", 0.3325, 0.8631, 0.8791], ["N", 0.7227, 0.7331, 0.5653], ["Si", 0.7352, 0.2194, 0.6617], ["Si", 0.5865, 0.5989, 0.7344], ["N", 0.4469, 0.3078, 0.6872], ["N", 0.052, 0.0825, 0.5532], ["N", 0.0596, 0.1638, 0.7812], ["Si", 0.8437, 0.1771, 0.8243], ["N", 0.9059, 0.8774, 0.4437], ["Si", 0.1465, 0.4175, 0.634], ["N", 0.8025, 0.752, 0.9383], ["Si", 0.0217, 0.9438, 0.5611], ["Si", 0.3805, 0.3423, 0.4954], ["N", 0.6411, 0.1361, 0.6922], ["N", 0.2341, 0.7532, 0.8225], ["Si", 0.5611, 0.803, 0.649], ["Al", 0.5331, 0.2712, 0.5524], ["N", 0.5786, 0.1241, 0.5598], ["Al", 0.9783, 0.5509, 0.5761], ["N", 0.6589, 0.3178, 0.7436], ["N", 0.9087, 0.6551, 0.4914], ["Si", 0.8572, 0.3975, 0.9213], ["Si", 0.3937, 0.2586, 0.7718], ["Si", 0.916, 0.3386, 0.5186], ["Al", 0.127, 0.3195, 0.8991], ["Al", 0.3592, 0.9222, 0.9274], ["N", 0.0941, 0.7815, 0.7523], ["N", 0.1482, 0.8785, 0.6868], ["N", 0.7222, 0.8355, 0.4813], ["N", 0.0807, 0.6352, 0.8902], ["N", 0.7391, 0.1421, 0.8544], ["N", 0.3039, 0.4245, 0.5319], ["N", 0.9275, 0.5483, 0.8385], ["Al", 0.6089, 0.4583, 0.8989], ["Si", 0.9612, 0.1646, 0.679], ["N", 0.2727, 0.3284, 0.464], ["Si", 0.6908, 0.4796, 0.6593], ["N", 0.4868, 0.434, 0.4785], ["Al", 0.2884, 0.2975, 0.694], ["Al", 0.1634, 0.3828, 0.4976], ["N", 0.4672, 0.6602, 0.7493], ["N", 0.3682, 0.9769, 0.5393], ["Si", 0.2707, 0.967, 0.5779], ["N", 0.8593, 0.4422, 0.7663]]}, "definitions": "The barrier for holes is the channel's valence edge less the insulator's, and that for electrons is the insulator's conduction edge less the channel's. By our own rule, the glass's valence edge passes over one filled level for every 20 anions, which in oxides usually puts it 0.2 to 0.7 eV under the highest, and with nitrogen can put it further. Its conduction edge passes over up to as many empty levels that are spread over fewer than ten atoms.", "run_times": ["r²SCAN and HSE06 on the channel's crystal in our DFT code (8 atoms): 91 s on 16 vCPUs (AMD EPYC).", "melt, quench and vibrations of the glass with PET-MAD, 6 runs (132 atoms): 2,128 to 2,859 s each on 4 vCPUs (AMD EPYC).", "r²SCAN relaxation of the glass in our DFT code, 6 runs (132 atoms): 145 to 733 s each on 16 vCPUs (AMD EPYC, Intel Xeon).", "levels of the glass in our DFT code, once with HSE06 and twice with dielectric-dependent PBE0, 6 runs (132 atoms): 149 to 618 s each on 16 vCPUs (AMD EPYC, Intel Xeon).", "melt and quench of the insulator on the channel with PET-MAD, 10 runs (294 atoms): 868 to 2,334 s each on 16 vCPUs (AMD EPYC, Intel Xeon).", "r²SCAN relaxation of the stack in our DFT code, 10 runs (294 atoms): 242 to 517 s each on 16 vCPUs (Intel Xeon)."]}